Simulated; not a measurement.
{"formula": "CaRh2In2", "space_group": "P4/mbm", "property": "electric field gradients and quadrupole couplings", "method": {"name": "r²SCAN", "program": "dft", "known_error": "In our tests on 74 crystals, 83 quadrupole couplings of various elements lay typically 10% from the measured ones, and within 25% four times in five, though small ones can be far off."}, "notes": ["The gradients are for atoms at rest. Vzz is the tensor's principal value of largest size. A coupling is the size of eQVzz/h, for the isotope's tabulated quadrupole moment Q (Stone, IAEA, INDC(NDS)-0833, 2021).", "Spin–orbit coupling is left out, which can move the gradients at and beside In. In our tests it moved some heavy elements' by next to nothing, and Bi's in Bi₂Se₃ by over half."], "caution": "Some of these results are doubtful; see the notes after them.", "structure": {"cell": {"a": 7.866, "c": 3.077}, "sites": [["Ca", "2a", 0, 0, 0], ["Rh", "4h", 0.1656, 0.6656, 0.5], ["In", "4g", 0.3682, 0.8682, 0]], "relaxed_in": "r²SCAN", "starting_structure": "a calculated one from the Alexandria database"}, "values": {"sites": {"Ca": {"Vzz_1e21_V_per_m2": 5.59, "asymmetry": 0.0, "isotope": "43Ca", "quadrupole_coupling_size_MHz": 5.51, "highest_NQR_line_MHz": 1.18}, "Rh": {"Vzz_1e21_V_per_m2": -6.39, "asymmetry": 0.0}, "In": {"Vzz_1e21_V_per_m2": -6.97, "asymmetry": 0.59, "Vzz_axis": "at right angles to c (towards a neighbouring In)", "isotope": "115In", "quadrupole_coupling_size_MHz": 130, "highest_NQR_line_MHz": 21.1}}}, "ground_state": {"method": "r²SCAN", "program": "dft", "energy_above_hull_meV_per_atom": 63, "magnetic_order": "none"}, "notes_on_the_results": {"notes": ["By Löwdin's projections, In's p orbital along the axis of Vzz holds 0.77 electrons, and the two across it 0.73 each on average. These counts move charge from anions to cations, so they compare only between sites with like neighbours, and to about 0.03 electron. In our tests an imbalance of under 0.2 electron followed the gradient poorly.", "At Ca and Rh, a coarser mesh of k-points may change the gradient by up to a quarter, or by 0.04 × 10²¹ V/m² where it is small.", "The remaining notes are on the crystal's structure and ground state.", "Another structure of this formula, one from Alexandria in space group P4/mbm too but with its atoms arranged differently, lies 51 meV per atom below the crystal."]}, "run_times": {"this_property": ["r²SCAN single point with electric field gradients (10 atoms, 2,106 k-points): 23 s on 16 vCPUs (Intel Xeon).", "r²SCAN single point with electric field gradients (10 atoms, 960 k-points): 52 s on 4 vCPUs (Intel Xeon).", "r²SCAN single point (10 atoms, 450 k-points): 41 s on 4 vCPUs (Intel Xeon).", "Together these used 12 vCPU-minutes."]}}